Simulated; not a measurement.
{"step": "SiH3N(CH3)2* → N(CH3)2* + SiH3*", "covered_by": "CH3CH(CH3)O*, 6 in the cell, or 4.4 a nm²", "face": "C54-TiSi₂(111)", "about": "Part of a network of reactions for the thermal atomic layer deposition of TiSi2 on itself. The slab was cut from the crystal at rev-vdW-DF2's lattice (a = 4.805, b = 8.267, c = 8.541 Å), and is 6.9 Å thick, with its lowest 42% of atoms held and Si outermost. In rev-vdW-DF2 it had the lowest surface energy of 26 endings of 9 low-index faces that aren't polar, each in its smallest cell, at chemical potentials midway between those of the film's equilibria with its two neighbouring solids. In rev-vdW-DF2's tests of this slab with Cl, CO and an adatom, a finer k-mesh than the energies' moved an energy of adsorption by up to 0.01 eV (1.1%), a wider cell (where the site was the same) by 0.006 eV (0.5%), and more held layers by 0.04 eV (3.5%), where the percentages are of those energies' mean size. The film is taken to be this form of the crystal, though it may grow in another, or be amorphous.", "method": "Plane-wave PAW DFT in our DFT code. rev-vdW-DF2 made the structures and vibrations, from starts that learned potentials proposed, and r²SCAN+rVV10, optB88-vdW and RPBE are single points on those structures. optB88-vdW is close kin to rev-vdW-DF2, so their agreement shows little. RPBE has no dispersion, so it binds large fragments too weakly, to the slab and to each other. A star marks what is adsorbed. Energies are electronic, with no zero-point energy unless they say so. PET-MAD ran with D3 dispersion. The slab is Ti24Si48, with its lowest 30 atoms held, in a cell of 1.36 nm² by 25 Å, with a dipole correction. Its k-mesh is 2×2 shifted for structures and 3×3 for energies, which are extrapolated from a Gaussian smearing of 0.2 eV. Each energy had a search for lower electronic states. rev-vdW-DF2's also tested for a magnet, and the other methods have spin only where it found one. In a bond or a structure the slab's atoms are marked (s) and the layer's (l), and z is from the slab's highest atom under the layer alone. Atoms count as bonded within 1.22 times the sum of their covalent radii plus 0.1 Å, and hollows of different stacking aren't told apart. Wavenumbers are with the slab held still, so by the reduced mass the stretch of a bond to one of its atoms is too low, by up to about half where that atom is much the lighter. The layer is held still too, so the stretch of a heavy atom's bond to one of its light atoms can be several times too low. The layer's copies are spectators, and whatever the equation names is added to them. Every structure has that same count, which stay whole on the slab but are arranged anew, and its energy is taken against the layer alone, as its own search arranged it, which needn't be the lowest way. What is added can squeeze the spectators into the rest of a small cell, which can cost more than on a wide face at this coverage. Only a metal atom that is added, bare or in a complex, may bond to spectators, and not if one of its ligands is their like. Any other bond to one counts as another species, and so as another step. Whether such a layer would form, or last at a process's temperature, isn't tested here. Each reactant and product is at its lowest found, in a cell of its own with the whole layer. But SiH3N(CH3)2* was sought by landing the free molecule, so a lower form may lie behind a barrier. A path may pass through such a form, and the values still count from the given one.", "the_layer_alone_in_rev-vdW-DF2": {"copies_by_their_bonds": {"O to 1 Si": 3, "O to 1 Si and 1 Ti": 3}, "it_rebuilds_the_face": "It moves atoms of the slab by up to about 1.1 Å."}, "search": "The learned potential PET-MAD began 18 scans and 40 guesses with the bonds half made, tried tops in 112 further arrangements of the spectators, and refined the lowest. DFT tried 2 of its lowest paths, and a lower one may exist. Moves between sites, of the spectators too, are taken to be faster than the step.", "known_errors": ["Against 15 barriers of small molecules on Ru, Rh, Ir and NiAl, derived from measurements (three are those of functionals that match molecular beams, one of them RPBE), the mean absolute error was 0.41 eV (46% of the mean size) in rev-vdW-DF2, 0.50 (55%) in r²SCAN+rVV10, 0.35 (39%) in optB88-vdW and 0.16 (18%) in RPBE. On average rev-vdW-DF2 put the 7 from the gas 0.56 eV (77%) too low, the 5 splittings on the surface 0.29 eV (31%) too low and the 3 recombinations 0.28 eV (22%) too high. In rev-vdW-DF2, 29 differences between them of over 0.2 eV (0.87 on average) were 58% off, and 86% had the right sign. So rev-vdW-DF2 missed our pass mark (0.2 eV and 25%, with differences under 50% off and 85% right in sign). RPBE met it. Trends between faces are barely tested. No measured case had a halogen, a precursor or a large ligand, or was on Mo or a silicide.", "That check is of clean faces. Among spectators only two values were checked, water's binding among O on Ru and CO's barrier to burning among O on Rh (with 0.44 of a layer, against the measured 0.5), and the mean absolute error was 0.18 eV (20% of the mean size) in rev-vdW-DF2, 0.33 (37%) in r²SCAN+rVV10, 0.18 (21%) in optB88-vdW and 0.27 (30%) in RPBE. These are too few for a pass.", "A lower arrangement may exist. A fragment that is no step's reactant has seldom had such a start.", "Of 161 random states and tops on covered faces, a search twice as long from another seed found one lower by over 0.1 eV for 29 (18%), by 1.12 eV at most, and only a higher one for 25. It found one for 1 of the 2 that had none.", "In 14 random cases with no spin in the narrower cells, VASP's r²SCAN+rVV10 gave the saddles' heights over their two ends within 0.008 eV of this program's on average (1.0% of their mean size), and 0.04 eV at worst."], "outcome": "The top is a saddle that was converged on DFT's forces, with a negative curvature along its mode. DFT relaxations from its two sides gave the structures before and after it. Those could stop at 0.05 eV/Å, so either may be a shelf and no true minimum.", "top_above_the_reactants_eV": {"covered": {"r²SCAN+rVV10": 2.97, "optB88-vdW": 3.08, "RPBE": 4.14}}, "top_above_the_free_molecule_eV": {"covered": {"r²SCAN+rVV10": 2.64, "optB88-vdW": 2.6, "RPBE": 4.28, "signs": "agree"}}, "rates": {"about": "By transition-state theory, at kT/h over the highest in free energy of the top and the two sides, with no tunnelling, diffusion or count of equivalent paths. Where two fragments meet, a constant is per site, and is to be multiplied by both coverages. The adsorbate's atoms vibrate harmonically on a rigid slab, with imaginary modes and those under 50 cm⁻¹ raised to that, which understates the entropy of what is loosely bound. They leave out the layer's own vibrations and the entropy of its arrangements. The products apart have no energy here, so no rise to them is counted.", "°C": [200, 300, 400], "forward": {"rev-vdW-DF2_zero_point_change_to_the_top_eV": 0.02, "rev-vdW-DF2_prefactor_over_the_top_at_300_°C_per_s": "8.3e+09", "log10_rate_constant_per_s": {"rev-vdW-DF2": [-22.3, -16.7, -12.8], "r²SCAN+rVV10": [-21.9, -16.4, -12.5], "optB88-vdW": [-23.0, -17.3, -13.3], "RPBE": [-34.3, -26.6, -21.3], "range": [12.4, 10.2, 8.8], "range_without_RPBE": [1.1, 0.9, 0.8]}}, "from_the_gas": {"about": "Of an ideal gas that is trapped at every collision, and then either leaves or takes this step, on 15 sites a nm². It assumes a free way to where the path begins, which may be a ready hole in the layer, so the real chance may be orders of magnitude lower.", "collisions_per_site_and_s_at_10_Pa": [9300.0, 8500.0, 7800.0], "log10_chance_per_collision_if_the_way_in_is_free": {"rev-vdW-DF2": [-35.6, -30.5, -26.8], "r²SCAN+rVV10": [-35.2, -30.1, -26.5], "optB88-vdW": [-34.8, -29.7, -26.2], "RPBE": [-52.7, -44.5, -38.8], "range": [17.9, 14.8, 12.6], "range_without_RPBE": [0.8, 0.8, 0.6]}}}, "in_rev-vdW-DF2": {"apart": {"SiH3N(CH3)2*": "it lies clear of the slab", "SiH3*": "Si to 1 Si and 1 Ti; H to 1 Ti"}, "along_the_path": {"before": {"eV_against_the_top_on_the_structures_mesh": -0.88, "parting_N5–Si10_Å": 1.9, "bonded": "N to 1 Si; Si to 1 Si and 1 Ti; H to 1 Ti"}, "top": {"eV_against_the_top_on_the_structures_mesh": 0.0, "parting_N5–Si10_Å": 2.59, "bonded": "N to 1 Si; Si to 1 Si and 1 Ti; H to 1 Ti"}, "after": {"eV_against_the_top_on_the_structures_mesh": -0.61, "parting_N5–Si10_Å": 3.21, "bonded": "N to 1 Si and 1 Ti; Si to 1 Si and 1 Ti; H to 1 Ti"}}, "at_the_top": {"bonds_to_the_slab_Å": {"N5–Si(s)": [1.81], "Si10–Si(s)": [2.35], "Si10–Ti(s)": [2.63], "H12–Ti(s)": [1.9]}, "own_bonds_Å": {"C1–N5": 1.46, "N5–C6": 1.45, "Si10–H11": 1.49, "Si10–H12": 1.57, "Si10–H13": 1.49}, "bader_charge_e": -0.78, "bader_charges_e": {"C1": 0.31, "N5": -1.39, "C6": 0.33, "Si10": 1.8}, "work_function_eV": {"the_layer_alone": 3.34, "with_it": 3.5}, "wavenumbers_cm-1": "205i 112 138 154 191 206 270 281 310 315 343 370 500 520 662 689 913 932 1050 1077 1136 1157 1233 1253 1389 1409 1418 1430 1441 1472 1620 2150 2157 2879 2909 2986 3018 3021 3061", "to_the_nearest_spectators_Å": ["H12–H(l) 1.92", "H7–H(l) 1.97", "H9–H(l) 2.06"]}}, "notes": ["SiH3N(CH3)2* is bound differently on the clean face (N to 1 Si; Si to 1 Si and 1 Ti; H to 1 Ti), so the two faces' values are of unlike states.", "The clean face's top is no saddle.", "In RPBE the reactant lies above the free molecule at this structure, so barriers and rates from that state mean little there."], "doubts": ["Some of these results are doubtful; see the notes after them."], "notes_on_the_results": {"doubts": ["SiH3N(CH3)2*, with the layer, moves an atom of the slab by about 1.12 Å, so it doesn't simply lie on the face as that was cut.", "In rev-vdW-DF2 2 of 6 starts of SiH3N(CH3)2* didn't stay as they were. The lowest of those became SiH2N(CH3)2* + H*, 1.75 eV above the given state, which may be short-lived.", "On PET-MAD 19 of 112 starts of SiH3N(CH3)2* broke up, so it may split where it reaches the slab, as most of those starts put it in a ready hole in the layer. Its state is only the lowest that stayed whole.", "In rev-vdW-DF2 1 of 5 starts of SiH3N(CH3)2* on the clean face didn't stay as they were. The lowest of those became SiH2N(CH3)2* + H*, 0.27 eV above the given state, which may be short-lived.", "SiH3*, with the layer, moves an atom of the slab by about 1.16 Å, so it doesn't simply lie on the face as that was cut.", "In rev-vdW-DF2 1 of 5 starts of SiH3* didn't stay as they were. The lowest of those became SiH2* + H*, 0.58 eV below the given state, which may be short-lived.", "The top, with the layer, moves an atom of the slab by about 1.27 Å, so it doesn't simply lie on the face as that was cut."]}, "run_times": ["a search for a fragment's layers with the learned potential PET-MAD (204 atoms): 7,792 s on 16 vCPUs (AMD EPYC).", "anneals by molecular dynamics, and relaxations with a learned potential, and not DFT (138 atoms): 134 s on one shared H100.", "relaxations with a learned potential, and not DFT (138 atoms): 3 s on one shared H100.", "rev-vdW-DF2 relaxation of a slab in our DFT code, 5 runs (138 atoms): 211 to 337 s each on 16 vCPUs (AMD EPYC).", "rev-vdW-DF2 single point on a slab in our DFT code, with a search for lower electronic states, 3 runs (138 to 151 atoms): 53 to 401 s each on 16 vCPUs (AMD EPYC).", "a search for a fragment's poses with the learned potential PET-MAD (85 atoms): 1,448 s on 16 vCPUs (AMD EPYC).", "a search for a step's saddles with the learned potential PET-MAD, 2 runs (85 to 151 atoms): 876 to 6,235 s each on 16 vCPUs (AMD EPYC, Intel Xeon).", "a search for a fragment's poses among spectators with the learned potential PET-MAD (151 atoms): 7,183 s on 16 vCPUs (Intel Xeon).", "rev-vdW-DF2 search for a saddle and its ends in our DFT code, with the learned potential PET-MAD choosing the steps (151 atoms): 1,386 s on 16 vCPUs (AMD EPYC).", "r²SCAN+rVV10 single point on a slab in our DFT code, with a search for lower electronic states, 2 runs (138 to 151 atoms): 217 to 272 s each on 16 vCPUs (AMD EPYC, Intel Xeon).", "optB88-vdW single point on a slab in our DFT code, with a search for lower electronic states, 2 runs (138 to 151 atoms): 77 to 83 s each on 16 vCPUs (AMD EPYC, Intel Xeon).", "RPBE single point on a slab in our DFT code, with a search for lower electronic states, 2 runs (138 to 151 atoms): 34 to 62 s each on 16 vCPUs (AMD EPYC).", "rev-vdW-DF2 force constants of an adsorbate by finite differences in our DFT code, 3 runs (151 atoms): 329 to 593 s each on 16 vCPUs (AMD EPYC)."]}